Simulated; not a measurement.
{"formula": "Cu2O(SeO3)2", "space_group": "Pba2", "property": "effective masses", "method": {"name": "r²SCAN+rVV10 without spin–orbit coupling or phonons, as the bare bands' conductivity masses, averaged over each edge's carriers at 300 K", "program": "The DFT code and BoltzTraP2 26.3.1"}, "notes": ["The layers lie in the ab plane.", "A carrier's mass is the harmonic mean over directions.", "The distance to the next band is the least at one k-point, among the states within 0.1 eV of the edge.", "Coordinates of k are in the reciprocal axes of the conventional cell.", "The remaining notes are on the crystal's structure and ground state.", "r²SCAN binds monovalent Cu in oxides too weakly against divalent Cu and the metal, by about 0.1 eV for each Cu atom in our test against measurement. So it makes Cu₂O unstable against CuO and Cu, though the real one is stable.", "r²SCAN+rVV10 puts Cu's and Ag's filled d levels too high, so such a compound's gap is typically 0.8 to 1.5 eV too narrow, and can close."], "caution": "Some of these results are doubtful; see the notes after them.", "structure": {"cell": {"a": 6.612, "b": 10.934, "c": 3.7}, "sites": [["Cu", "4c", 0.1839, 0.0654, 0], ["Se", "4c", 0.1012, 0.328, 0.2804], ["O", "2a", 0, 0, 0.6948], ["O", "4c", 0.0348, 0.2081, -0.0038], ["O", "4c", 0.1437, 0.6238, 0.3619], ["O", "4c", 0.1681, 0.426, 0.9408]], "relaxed_in": "r²SCAN+rVV10", "starting_structure": "a guess, made by putting other elements into another crystal's structure, and relaxing or resizing it with learned potentials"}, "values": {"electron_mass_mₑ": 1.5, "electron_masses_by_direction_mₑ": {"along b": 0.9, "along a": 1.4, "along c": 6.6}, "electron_mass_within_layers_mₑ": 1.1, "electron_density_of_states_mass_mₑ": 2.0, "effective_density_of_conduction_states_at_300_K_per_cm3": 7.3e+19, "conduction_bottom_at": "zone-boundary point k = (0, 0, 0.5)", "distance_to_the_next_conduction_band_eV": 0.23, "hole_mass_mₑ": 9.7, "hole_masses_by_direction_mₑ": {"along b": 5.9, "along c": 13, "along a": 16}, "hole_mass_within_layers_mₑ": 8.7, "hole_density_of_states_mass_mₑ": 8.9, "effective_density_of_valence_states_at_300_K_per_cm3": 6.7e+20, "valence_top_at": "near k = (0.16, 0, 0.5)", "distance_to_the_next_valence_band_eV": 0.0}, "ground_state": {"method": "r²SCAN+rVV10", "program": "dft", "energy_above_hull_meV_per_atom": 111, "magnetic_order": "none"}, "notes_on_the_results": {"notes": ["The valence band comes within 0.02 eV of its top at the zone-boundary point k = (0, 0, 0.5) too.", "The gap of these bands, 0.64 eV, is well under HSE06's with spin–orbit coupling, 1.63, so their edges may be other states than the real ones, or have other shapes."], "on_the_method": {"known_error": "We have no test on bands as narrow as its holes', whose masses depend strongly on the functional, and whose real carriers often hop as small polarons."}}, "run_times": {"this_property": ["r²SCAN+rVV10 single point with band energies, 7 runs (22 atoms, 135 k-points): from 13 s (bands at 2 k-points) to 68 s (bands at 320 k-points) on 16 vCPUs (AMD EPYC), summing to 4.3 min.", "BoltzTraP2, band interpolation and Boltzmann transport (22 atoms, 9 bands, 560 irreducible k-points): 22 s on 4 vCPUs (AMD EPYC).", "Together these used 70 vCPU-minutes."]}}